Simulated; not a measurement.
{"formula": "Ba3Fe2ZrO8", "space_group": "P-3m1", "property": "magnetocrystalline anisotropy and orbital moments", "method": {"name": "r²SCAN with spin–orbit coupling, in the projected form, by second variation", "program": "dft", "known_error": "On insulators with first-row d³ or high-spin d⁵ ions in our tests, it missed the measured anisotropy by up to 0.35 meV per magnetic atom. On eight of those in the DFT code, second variation missed by up to 0.13 meV, which was half of that crystal's measured value, and gave the wrong sign for one with a tiny anisotropy. r²SCAN has no unique form for spins that can tilt. On 60 random magnets with small cells, in the DFT code but with older PAW data and coarser k-meshes, the spin–orbit part in its multicollinear form, which we trust less, differed from the projected form's by a median of 21%, and had the other sign for 6. In the projected form, second variation came within 10% of self-consistent runs for 56 of the 58 of those that had both."}, "notes": ["The anisotropy is for 0 K, and includes the dipolar energy. We haven't tested the orbital moments against measurements.", "An element's sites are numbered as they come in the structure.", "The remaining notes are on the crystal's structure and ground state.", "In our tests on oxides, the gap in r²SCAN with a U missed measured ones by 0.5 eV on average, and was about as often too wide as too narrow.", "r²SCAN+U can choose the wrong magnetic order, or give one to a crystal that really has none."], "caution": "Some of these results are doubtful; see the notes after them.", "values": {"anisotropy_constant_MJ_per_m3": -0.11, "anisotropy_energy_meV_per_magnetic_atom": -0.079, "easy_plane_at_right_angles_to": "c", "direction_is_clear_of_the_known_error": false, "orbital_moments_μB": {"spins along c": {"Fe": 0.013, "O1": -0.001}, "spins along a": {"Fe": 0.015, "O1": 0.003}}}, "structure": {"cell": {"a": 5.882, "c": 7.485}, "sites": [["Ba", "1a", 0, 0, 0], ["Ba", "2d", "1/3", "2/3", 0.341], ["Fe", "2d", "1/3", "2/3", 0.7795], ["Zr", "1b", 0, 0, 0.5], ["O", "2d", "1/3", "2/3", 0.0184], ["O", "6i", 0.1642, 0.8358, 0.6689]], "relaxed_in": "r²SCAN+U (U = 2.5 eV on Fe)", "starting_structure": "a calculated one from the Alexandria database"}, "ground_state": {"method": "r²SCAN+U", "program": "dft", "energy_above_hull_meV_per_atom": 62, "magnetic_order": "antiferromagnetic"}, "notes_on_the_results": {"notes": ["In the calculated order, spins are opposed in all of the Fe–Fe pairs at 4.74 Å and in all at 5.39 Å. The real crystal's pattern can be another.", "Spin–orbit coupling is added to the collinear state by second variation. In r²SCAN the spin moments within atomic spheres are Fe ±3.52, O1 ±0.28, O2 ±0.15 μB. This calculation leaves out the U, so its moments and gap differ from the ground state's. Without spin–orbit coupling, and on a rough k-mesh, the gap is about 2.3 eV.", "The spins come out lying in the plane at right angles to c. Along c they cost 0.079 meV per magnetic atom more, so K = −0.113 MJ/m³, to within about 0.001 from the k-points and their smearing. In our tests on insulators semilocal functionals have missed by as much as this K, so which direction is easiest is in some doubt.", "In meV per magnetic atom, the energy along a less that along c is made of −0.075 from spin–orbit coupling in second variation and −0.004 from the dipolar fields between the atoms (without a sample's shape). Half the change in each element's spin–orbit energy is Ba +0.049, Fe −0.077, Zr −0.006, O −0.036. That splits what two elements cause together equally between them, and would add up to the first part if second order were exact.", "Orbital moments are means over a site's atoms, projected on orthogonalised (Löwdin) atomic orbitals, in second variation, and positive where parallel to the atom's spin.", "The dipolar part is summed over the spin density of the run without spin–orbit coupling. It leaves out each atom's field on itself, taking an atom to be all the points that lie nearest to it. With touching spheres as the atoms, it would be −0.022 meV per magnetic atom, in place of −0.004.", "In its projected form, r²SCAN sees the spin density only along the direction that is being tested, so a tilt of the spins away from that direction has no exchange field.", "The finest k-mesh has 384 points, with a smearing of 0.05 eV. The directions are compared by their free energies at that smearing. The PAW data and the cutoff, of 594 eV, are the defaults of the DFT code."]}, "run_times": {"this_property": ["r²SCAN single point (14 atoms, 48 k-points, spin-polarised): 34 s on 4 vCPUs (Intel Xeon).", "NumPy and SciPy, dipolar sum over the spin density: 22 s on 4 vCPUs (Intel Xeon).", "r²SCAN single point with force-theorem magnetic anisotropy, continued from the converged state (14 atoms, 48 k-points, 384-point k-mesh for the non-self-consistent bands, spin-polarised): 4.3 min on 4 vCPUs (Intel Xeon).", "Together these used 21 vCPU-minutes."]}}